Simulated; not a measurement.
{"formula": "Cs3KMn2Br8", "space_group": "P-3m1", "property": "Bader charges", "method": {"name": "r²SCAN+U+rVV10 (U = 1.7 eV on Mn), with Bader's analysis of the density", "program": "our DFT code", "known_error": "In our tests on over 100 crystals, our DFT code's and VASP's mean charges of an element differed by 0.01 e in the median, and by about 0.3 e at most, in perchlorates, where our DFT code's match a calculation with all the electrons."}, "notes": ["A Bader charge is not an oxidation state: in a salt it's usually smaller, and in an alloy it also counts how the atoms share the space.", "Our own script averages the atoms' charges, and gives any maximum of the density on a bond between two like atoms of a non-metal or metalloid to those atoms.", "The remaining notes are on the crystal's structure and ground state.", "In our tests on five chlorides and bromides, the gap in r²SCAN with a U was up to 1.5 eV too narrow.", "r²SCAN+U+rVV10 can choose the wrong magnetic order, or give one to a crystal that really has none."], "structure": {"cell": {"a": 7.867, "c": 10.172}, "sites": [["Cs", "1a", 0, 0, 0], ["Cs", "2d", "1/3", "2/3", 0.3882], ["K", "1b", 0, 0, 0.5], ["Mn", "2d", "1/3", "2/3", 0.8108], ["Br", "2d", "1/3", "2/3", 0.0509], ["Br", "6i", 0.1684, 0.8316, 0.7007]], "relaxed_in": "r²SCAN+U+rVV10 (U = 1.7 eV on Mn)", "starting_structure": "a calculated one from the Alexandria database"}, "values": {"mean_charges_e": {"Cs": 0.87, "K": 0.82, "Mn": 1.3, "Br": -0.76}, "mean_basin_volumes_Å3": {"Cs": 42.7, "K": 19.5, "Mn": 15.0, "Br": 45.7}}, "ground_state": {"method": "r²SCAN+U+rVV10", "program": "our DFT code", "energy_above_hull_meV_per_atom": 69, "magnetic_order": "antiferromagnetic"}, "run_times": {"this_property": ["Our DFT code, r²SCAN+U+rVV10 single point with Bader charges (28 atoms, 72 k-points, spin-polarised): 4.5 min on 16 vCPUs (Intel Xeon)."]}}